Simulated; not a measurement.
{"formula": "BaCa2MgSi2O8", "space_group": "P-3", "property": "point defect", "of": {"defect": "interstitial H"}, "method": {"name": "r²SCAN supercell at one k-point, searched from several starting structures in PBEsol, corrected for its size, and set against HSE06's band edges", "program": "VASP 6.6.1, with our DFT code for the band edges and the permittivity, and pydefect 0.10.1 for the correction", "known_error": "Hydrogen's levels were 0.07 eV from measured ones on average in eight semiconductors, though in wide gaps it came out deep where a shallow state is also seen; formation energies were 0.5 eV off for Schottky and Frenkel pairs, nearly all in halides, and a like calculation of neutral oxygen vacancies was 0.8 eV off."}, "notes": ["Charges from +1 to −1 were calculated, in a supercell of 112 atoms whose images lie 10.9 Å apart. There, at one mean-value k-point, away from Γ, VASP relaxed eleven defect structures with PBEsol, and then, with r²SCAN, the best at each charge that the defect held. A relaxation stops, often at its first step in the second functional, once it is predicted to gain under 4 meV more in the first or 8 meV in the second, and that gain is counted. One that runs out of steps may have up to 50 meV left. The size correction (after Kumagai and Oba) uses a static permittivity of 10.2 to 13.8 by axis.", "Only its likeliest places were calculated, so a lower one may have been missed. Only the nearest neighbours are listed, so longer bonds may be left out. HSE06 often makes so wide a gap too narrow, by a few tenths of an eV or, in the widest, by over 2 eV, so levels may lie further from one edge or both than is given, and one just inside the true gap may be missed. The edges' error also passes into the formation energies of charged states, and of those with a shallow or localised carrier.", "The remaining notes are on the crystal's structure and ground state.", "The gap in r²SCAN is typically 20 to 30% too narrow, by our tests."], "caution": "The crystal's structure or ground state is in some doubt; see the notes after the results.", "structure": {"cell": {"a": 5.425, "c": 6.8}, "sites": [["Ba", "1a", 0, 0, 0], ["Ca", "2d", "1/3", "2/3", 0.3407], ["Mg", "1b", 0, 0, 0.5], ["Si", "2d", "1/3", "2/3", 0.7727], ["O", "2d", "1/3", "2/3", 0.0085], ["O", "6g", 0.1163, 0.3544, 0.6752]], "relaxed_in": "r²SCAN", "starting_structure": "a measured one from the Crystallography Open Database"}, "values": {"host_band_gap_eV": 6.93, "stable_charges": [1, -1], "transition_levels": [{"charges": "+1/-1", "above_valence_band_eV": 4.54, "below_conduction_band_eV": 2.4}], "formation_energy_with_fermi_level_at_valence_band_top_eV": {"+1": -2.26, "-1": 6.82}, "formation_energy_with_fermi_level_in_mid_gap_eV": 1.21, "growth_for_these_energies": {"favours_the_defect": "most", "chemical_potentials_from_elements_at_0_K_eV": {"H": -0.71}, "in_equilibrium_with": ["H₂ gas at 1000 K and 1 bar"]}}, "ground_state": {"method": "r²SCAN", "program": "our DFT code", "energy_above_hull_meV_per_atom": 0, "magnetic_order": "none"}, "notes_on_the_results": {"notes": ["Aligned by the mean electrostatic potential, HSE06's valence-band top lies 0.79 eV below r²SCAN's, and its conduction-band bottom 0.15 eV above r²SCAN's, whose gap is 5.99 eV with the supercell's settings. Unless it is said below, a deep level stays put while those edges move, so its depth changes by that edge's shift.", "The level (+1/−1) takes more than one electron at once (negative U), and there the charge 0 lies 1.22 eV higher.", "At a charge of +1, it has 1 O at 1.09 Å. At a charge of −1, it has 1 Si at 1.59 Å, 1 Ca at 2.12 Å and 1 Ba at 2.44 Å.", "With the Fermi level at the valence-band top, the formation energy is 3.50 eV at a charge of 0. By these runs that charge is never stable.", "H₂ is taken as no richer than at 1000 K and 1 bar, and all else is at 0 K. Steam and hydrogen's other gaseous compounds are counted only as solids at 0 K, so in a crystal that hydrogen reduces easily the true formation energy is higher. With the Fermi level less than 2.26 eV above the valence-band top, or less than 0.12 eV below the conduction-band bottom, its energy is below zero, so it would form until it had pushed the Fermi level back.", "The remaining notes are on the crystal's structure and ground state.", "Learned potentials relaxed some other structures of this formula and put them higher, and DFT didn't calculate them, so one may still be lower."]}, "run_times": {"this_property": ["Our DFT code, r²SCAN single point (14 atoms, 72 k-points): 8 s on 4 vCPUs (AMD EPYC).", "Our DFT code, HSE06 single point with band energies (14 atoms, 36 k-points, bands at 1 k-point): 34 s on 16 vCPUs (AMD EPYC).", "Our DFT code, r²SCAN single point with band energies (14 atoms, 135 k-points, bands at 4 k-points): 8 s on 4 vCPUs (AMD EPYC).", "Our DFT code, r²SCAN DFPT Γ-point phonons, permittivity and Born charges with their ground state (14 atoms, 72 k-points, further k-points of its own for the field's response): 18 s on 16 vCPUs (AMD EPYC).", "pydefect, finite-size charge corrections, 11 runs: 2 to 3 s each on 4 vCPUs (AMD EPYC), summing to 23 s.", "Its runs, timed or not, include those on the perfect crystal, and any on an element, but not those behind its hull of competing phases."]}}